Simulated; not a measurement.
{"formula": "K8Co3O8", "space_group": "C2/m", "property": "electric field gradients and quadrupole couplings", "method": {"name": "r²SCAN+U (U = 2.3 eV on Co)", "program": "dft", "known_error": "In our tests on 74 crystals, none a known magnet or with a U, 83 quadrupole couplings lay typically 10% from the measured ones, but small ones can be far off, and in four salts with nearly degenerate d orbitals Fe's Mössbauer splittings were mostly 1.6 to 3 times too large."}, "notes": ["The gradients are for atoms at rest. Vzz is the tensor's principal value of largest size. A coupling is the size of eQVzz/h, for the isotope's tabulated quadrupole moment Q (Stone, IAEA, INDC(NDS)-0833, 2021). A site's number counts its element's sites in the structure's order.", "The gradients are those of the magnetic state, whose order, uneven filling of the orbitals or slight distortion can give a site a gradient or an asymmetry that the structure's symmetry forbids. Where it makes a site's atoms differ, the largest is given. An NQR line leaves out the hyperfine field of that order, which would split it.", "The remaining notes are on the crystal's structure and ground state.", "In our tests on oxides, the gap in r²SCAN with a U missed measured ones by 0.5 eV on average, and was about as often too wide as too narrow.", "r²SCAN+U can choose the wrong magnetic order, or give one to a crystal that really has none."], "caution": "Some of these results are doubtful; see the notes after them.", "structure": {"cell": {"a": 19.334, "b": 5.403, "c": 7.825, "beta": 107.47}, "sites": [["K", "4i", 0.1034, 0, 0.4486], ["K", "4i", 0.1708, 0, 0.9656], ["K", "4i", 0.305, 0, 0.708], ["K", "4i", 0.4712, 0, 0.2617], ["Co", "2a", 0, 0, 0], ["Co", "4i", 0.3117, 0, 0.302], ["O", "4i", 0.0229, 0, 0.8047], ["O", "4i", 0.224, 0, 0.3278], ["O", "4i", 0.3221, 0, 0.0856], ["O", "4i", 0.3905, 0, 0.4913]], "relaxed_in": "r²SCAN+U (U = 2.3 eV on Co)", "starting_structure": "a calculated one from the Alexandria database"}, "values": {"sites": {"K1": {"Vzz_1e21_V_per_m2": 2.68, "asymmetry": 0.84, "isotope": "39K", "quadrupole_coupling_size_MHz": 3.91, "highest_NQR_line_MHz": 2.17}, "K2": {"Vzz_1e21_V_per_m2": 3.6, "asymmetry": 0.13, "isotope": "39K", "quadrupole_coupling_size_MHz": 5.25, "highest_NQR_line_MHz": 2.63}, "K3": {"Vzz_1e21_V_per_m2": 3.53, "asymmetry": 0.02, "isotope": "39K", "quadrupole_coupling_size_MHz": 5.15, "highest_NQR_line_MHz": 2.57}, "K4": {"Vzz_1e21_V_per_m2": 2.23, "asymmetry": 0.09, "isotope": "39K", "quadrupole_coupling_size_MHz": 3.25, "highest_NQR_line_MHz": 1.63}, "Co1": {"Vzz_1e21_V_per_m2": -26.2, "asymmetry": 0.03, "Vzz_axis": "towards a neighbouring O", "isotope": "59Co", "quadrupole_coupling_size_MHz": 266, "highest_NQR_line_MHz": 57.1}, "Co2": {"Vzz_1e21_V_per_m2": 11.2, "asymmetry": 0.07, "Vzz_axis": "along b", "isotope": "59Co", "quadrupole_coupling_size_MHz": 114, "highest_NQR_line_MHz": 24.4}, "O1": {"Vzz_1e21_V_per_m2": 0.81, "asymmetry": 0.52, "isotope": "17O", "quadrupole_coupling_size_MHz": 0.499, "highest_NQR_line_MHz": 0.143}, "O2": {"Vzz_1e21_V_per_m2": -3.02, "asymmetry": 0.43, "isotope": "17O", "quadrupole_coupling_size_MHz": 1.87, "highest_NQR_line_MHz": 0.542}, "O3": {"Vzz_1e21_V_per_m2": -3.14, "asymmetry": 0.41, "isotope": "17O", "quadrupole_coupling_size_MHz": 1.95, "highest_NQR_line_MHz": 0.566}, "O4": {"Vzz_1e21_V_per_m2": -3.3, "asymmetry": 0.43, "isotope": "17O", "quadrupole_coupling_size_MHz": 2.04, "highest_NQR_line_MHz": 0.592}}}, "ground_state": {"method": "r²SCAN+U", "program": "dft", "energy_above_hull_meV_per_atom": 21, "magnetic_order": "ferromagnetic", "kind_of_order_is_decided_in_this_method": false}, "notes_on_the_results": {"notes": ["By Löwdin's projections, Co1's d orbitals hold 7.17 electrons, and dxy + dx²−y² − (dxz + dyz)/2 − dz² is +0.10, with z along the axis of Vzz; Co2's d orbitals hold 7.08 electrons, and dxy + dx²−y² − (dxz + dyz)/2 − dz² is −0.36, with z along the axis of Vzz. These counts move charge from anions to cations, so they compare only between sites with like neighbours, and to about 0.03 electron. A positive imbalance makes Vzz more positive, but uneven p orbitals, which aren't counted, often outweigh it.", "Where the asymmetry is near 1, Vzz's sign and axis say little.", "The remaining notes are on the crystal's structure and ground state.", "The lowest calculated mixture of competing phases rests on the fitted energy of Co, with which that metal's compounds are usually off by 0.1 eV for each of its atoms, and seldom by over 0.3. Alloys and other metal-rich compounds of Co are left out in r²SCAN+U, and one of them might lower the mixture.", "The magnetic order is undecided, since the lowest states are too close to rank with confidence.", "The electrons with a U may settle in several states, and this is the lowest that a search found in this cell."]}, "run_times": {"this_property": ["r²SCAN+U single point with electric field gradients (19 atoms, 160 k-points, spin-polarised): 66 s on 16 vCPUs (Intel Xeon).", "r²SCAN+U single point (19 atoms, 160 k-points, spin-polarised): 34 s on 16 vCPUs (AMD EPYC).", "Together these used 27 vCPU-minutes."]}}